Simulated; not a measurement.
{"formula": "TaRuRhZn", "space_group": "F-43m", "property": "Mössbauer parameters", "of": {"nucleus": "99Ru"}, "method": {"name": "r²SCAN", "program": "dft", "known_error": "In our tests its isomer shifts missed 11 measured ones by 0.06 mm/s on average, of a range of 1.9."}, "notes": ["The parameters are for atoms at rest. Velocities are for the γ ray of 89.4 keV.", "The isomer shift is against Ru metal, from the density at the nucleus by a straight line that is fitted to the measured shifts of 11 sites. Four of those are complex ions, which we calculated in salts of our own choice.", "The values leave out spin–orbit coupling."], "values": {"sites": {"Ru": {"isomer_shift_mm_per_s": -0.33, "quadrupole_coupling_mm_per_s": 0}}}, "structure": {"cell": {"a": 6.139}, "sites": [["Ta", "4a", 0, 0, 0], ["Ru", "4c", 0.25, 0.25, 0.25], ["Rh", "4d", 0.75, 0.75, 0.75], ["Zn", "4b", 0.5, 0.5, 0.5]], "relaxed_in": "r²SCAN", "starting_structure": "a calculated one from the Alexandria database"}, "ground_state": {"method": "r²SCAN", "program": "dft", "energy_above_hull_meV_per_atom": 0, "magnetic_order": "none"}, "notes_on_the_results": {"notes": ["By Löwdin's projections, Ru's d orbitals hold 7.59 electrons. These counts move charge from anions to cations, so they compare only between sites with like neighbours, and to about 0.03 electron."]}, "run_times": {"this_property": ["r²SCAN single point with electric field gradients, 2 runs (4 atoms): 20 s (19×19×19 k-mesh) and 36 s (26×26×26 k-mesh) on 4 vCPUs (AMD EPYC).", "r²SCAN single point (4 atoms, 15×15×15 k-mesh): 16 s on 4 vCPUs (AMD EPYC).", "Together these used 4.8 vCPU-minutes."]}}